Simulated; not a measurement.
{"formula": "BaSrZn2O2Se2", "space_group": "P3m1", "property": "point defect", "of": {"defect": "Sr vacancy"}, "method": {"name": "r²SCAN supercell at one k-point, searched from several starting structures in PBEsol, corrected for its size, and set against HSE06's band edges", "program": "VASP 6.6.1, with our DFT code for the band edges and the permittivity, and pydefect 0.10.1 for the correction", "known_error": "This sort of defect wasn't checked systematically, but donors' levels deeper than 0.1 eV were 0.4 eV from measured ones on average, and anion vacancies' 0.6 eV, and localised holes were up to 0.8 eV too deep; formation energies were 0.5 eV off for Schottky and Frenkel pairs, nearly all in halides, and a like calculation of neutral oxygen vacancies was 0.8 eV off."}, "notes": ["Charges from +4 to −2 were calculated, in a supercell of 56 atoms whose images lie 10.8 Å apart. There, at one mean-value k-point, away from Γ, VASP relaxed 33 defect structures with PBEsol, and then, with r²SCAN, the best at each charge that the defect held. A relaxation stops, often at its first step in the second functional, once it is predicted to gain under 4 meV more in the first or 8 meV in the second, and that gain is counted. One that runs out of steps may have up to 50 meV left. The size correction (after Kumagai and Oba) uses a static permittivity of 9.0 to 11.9 by axis.", "At a charge of 0 or above, the vacancy's holes can bond the anions around it in many ways. So further starting structures brought those anions together, or moved one towards the empty site. The most promising new structures, if any, were also relaxed in r²SCAN, and count where it finds them clearly lower. A still lower one isn't ruled out.", "The remaining notes are on the crystal's structure and ground state.", "The gap in r²SCAN is typically 20 to 30% too narrow, by our tests."], "caution": "Some of these results are doubtful; see the notes after them.", "structure": {"cell": {"a": 4.091, "c": 12.048}, "sites": [["Ba", "1a", 0, 0, 0], ["Sr", "1b", "1/3", "2/3", 0.4996], ["Zn", "1c", "2/3", "1/3", 0.2891], ["Zn", "1c", "2/3", "1/3", 0.7716], ["O", "1c", "2/3", "1/3", 0.4456], ["O", "1c", "2/3", "1/3", 0.9285], ["Se", "1a", 0, 0, 0.6974], ["Se", "1b", "1/3", "2/3", 0.2145]], "relaxed_in": "r²SCAN", "starting_structure": "a calculated one from the Open Quantum Materials Database"}, "values": {"host_band_gap_eV": 3.14, "stable_charges": [4, -1, -2], "further_charges_may_be_stable": true, "transition_levels": [{"charges": "+4/-1", "above_valence_band_eV": 0.9, "below_conduction_band_eV": 2.23}, {"charges": "-1/-2", "above_valence_band_eV": 1.29, "below_conduction_band_eV": 1.84, "kind": "hole localised at the defect"}], "formation_energy_with_fermi_level_at_valence_band_top_eV": {"+4": 0.07, "+3": 1.25, "+2": 1.89, "+1": 3.65, "0": 4.45, "-1": 4.58, "-2": 5.87}, "formation_energy_with_fermi_level_in_mid_gap_eV": 2.73, "growth_for_these_energies": {"favours_the_defect": "most", "chemical_potentials_from_elements_at_0_K_eV": {"Sr": -4.44}, "in_equilibrium_with": ["the phases into which the crystal would decompose, in its place", "solid BaSe from the Materials Project", "solid ZnO from the Materials Project", "solid SrSe from the Materials Project", "solid BaSeO₃ from the Materials Project", "solid Ba₂ZnSe₃ from the Materials Project"]}, "opposite_growth": {"chemical_potentials_from_elements_at_0_K_eV": {"Sr": -2.77}, "in_equilibrium_with": ["the phases into which the crystal would decompose, in its place", "solid ZnO from the Materials Project", "solid Sr₄Zn₅₁ from the Materials Project", "solid SrZnO₂ from the Materials Project"], "adds_to_formation_energy_eV": 1.68}, "unpaired_electrons": {"+4": 0, "-1": 1, "-2": 0}, "capture_of_a_carrier": {"charge_before": -1, "captures": "electron", "zero_phonon_line_eV": 1.84, "relaxation_energy_eV": 0.63, "mean_phonon_energy_meV": 27, "huang_rhys_factor": 23.6, "classical_barrier_to_nonradiative_capture_eV": 0.59, "emission_peak_if_radiative_eV": 1.22, "emission_width_at_300_K_eV": 0.44}}, "ground_state": {"method": "r²SCAN", "program": "our DFT code", "energy_above_hull_meV_per_atom": 24, "magnetic_order": "none"}, "notes_on_the_results": {"notes": ["Aligned by the mean electrostatic potential, HSE06's valence-band top lies 0.39 eV below r²SCAN's, and its conduction-band bottom 0.18 eV above r²SCAN's, whose gap is 2.57 eV with the supercell's settings. Unless it is said below, a deep level stays put while those edges move, so its depth changes by that edge's shift.", "The level (+4/−1) takes more than one electron at once (negative U), and there the charge +3 lies 0.28 eV higher, +2 lies 0.02 eV higher, +1 lies 0.88 eV higher and 0 lies 0.77 eV higher. At the level (−1/−2) the hole is localised on a single O (one with 2 Sr and 1 Zn neighbours). Its energy is taken from the orbital that it empties, in the distorted cell with that orbital filled, since r²SCAN would spread it out, and moves with the valence-band top from r²SCAN to HSE06.", "At a charge of −2, its 3 nearest O (at first 2.45 Å away) move about 0.4 Å outwards. At a charge of +4, one Se atom nearby moves 3.3 Å, into the empty site, and then has 3 O at 1.74 Å. At a charge of −1 the defect has the localised hole. 81% of its orbital is on one O. The O's bond to Zn, of 1.83 Å, lengthens by 0.07 Å, and its 2 bonds to Sr, of 2.32 Å, lengthen by 0.19 Å.", "At a charge of +2 it or the atoms near it can rearrange, but the best such structure that was found misses being stable by 0.02 eV where it comes nearest: one Se atom nearby moves 2.7 Å, into the empty site, and then has 2 O at 1.83 Å.", "These energies put the crystal 24 meV per atom above its competing phases of other formulas, which is within the functional's error, so it is taken as level with them, which narrows the chemical potentials' range or fixes them.", "At a charge of −1 the defect can capture an electron from the conduction-band bottom, which frees 1.84 eV. The atoms then move, by 2.8 amu^½ Å in mass-weighted distance, and give 0.63 eV to phonons, so the emission peaks at 1.22 eV. Of that relaxation, 0.14 eV is the correction for the cell's size, mostly for the ions' polarisation beyond it. The motion and its forces are only those within the cell. By the forces that set off that motion, the phonons' mean energy is 27 meV, and so the Huang–Rhys factor is 24. That makes the band 0.30 eV wide at half its height in the cold, and 0.44 eV at 300 K. The two states' parabolas cross 0.59 eV up, which is the classical barrier to capture without light. Any error in HSE06's gap passes into these energies. Stiff modes rule the phonons' mean energy, so the Huang–Rhys factor is a lower bound. In our tests in GaN, this method's emission peaks were 0.15 to 0.9 eV too low.", "Where this defect's charge is +4, +3, +2 or +1, an atom has left its site, or a carrier lies some way off, so the defect has no clear centre. The size correction's point charge is then put at whichever of several places, among the defect's parts, makes the correction largest. One point charge describes so extended a defect only roughly, so those energies and their levels are less sure.", "Whether the perfect crystal traps a hole as deeply isn't known.", "O₂ is taken as no richer than at 1000 K and 1 bar, and all else is at 0 K. With the Fermi level less than 0.20 eV below the conduction-band bottom its energy is below zero, so it would form until it had pushed the Fermi level back.", "The size correction reaches 1.9 eV, so the energy at a charge of +4 is less sure. At a charge of +4 it has in effect become Se on Sr's site beside a vacancy of Se. No barrier to that change was calculated, so a plain vacancy may persist, with other levels. Only the nearest neighbours are listed, so longer bonds may be left out. HSE06 often makes so wide a gap too narrow, by a few tenths of an eV or, in the widest, by over 2 eV, so levels may lie further from one edge or both than is given, and one just inside the true gap may be missed. The edges' error also passes into the formation energies of charged states, and of those with a shallow or localised carrier."]}, "run_times": {"this_property": ["Our DFT code, r²SCAN single point (8 atoms, 72 k-points): 9 s on 4 vCPUs (AMD EPYC).", "Our DFT code, HSE06 single point (8 atoms, 72 k-points): 26 s on 16 vCPUs (AMD EPYC).", "Our DFT code, r²SCAN single point with band energies (8 atoms, 144 k-points, bands at 4 k-points): 9 s on 4 vCPUs (AMD EPYC).", "Our DFT code, r²SCAN DFPT Γ-point phonons, permittivity and Born charges with their ground state (8 atoms, 144 k-points, further k-points of its own for the field's response): 45 s on 16 vCPUs (AMD EPYC).", "pydefect, finite-size charge corrections, 38 runs: 2 to 5 s each on 4 vCPUs, summing to 1.8 min.", "Its runs, timed or not, include those on the perfect crystal, and any on an element, but not those behind its hull of competing phases."]}}